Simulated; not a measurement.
{"formula": "CsTlTeF6", "space_group": "P3", "property": "band gap", "method": {"name": "HSE06, without phonons or spin–orbit coupling, but for the values that name the coupling", "program": "dft", "known_error": "In our tests on ten halides of Tl or Pb, HSE06 without spin–orbit coupling missed the measured gap by 0.3 eV on average, either way."}, "notes": ["The change that spin–orbit coupling makes to the gap is from HSE06 made self-consistent with it.", "In our tests on five halides of Tl or Pb, HSE06's gap with the coupling was 0.4 to 1.0 eV narrower than the measured one."], "values": {"band_gap_eV": 5.45, "gap_type": "indirect", "valence_top_at": "Γ", "conduction_bottom_at": "K", "least_direct_gap_eV": 5.78, "least_direct_gap_at": "Γ", "band_gap_with_spin_orbit_eV": 5.24, "least_direct_gap_with_spin_orbit_eV": 5.38}, "structure": {"cell": {"a": 6.683, "c": 4.385}, "sites": [["Cs", "1a", 0, 0, 0], ["Tl", "1b", "1/3", "2/3", 0.4152], ["Te", "1c", "2/3", "1/3", 0.7536], ["F", "3d", 0.023, 0.4567, 0.878], ["F", "3d", 0.412, 0.2431, 0.4618]], "relaxed_in": "r²SCAN", "starting_structure": "a calculated one from the Alexandria database"}, "ground_state": {"method": "r²SCAN", "program": "dft", "energy_above_hull_meV_per_atom": 45, "band_gap_eV": 4.7, "band_gap_with_spin_orbit_eV": 4.45, "magnetic_order": "none"}, "run_times": {"this_property": ["HSE06 single point with band energies (9 atoms, 36 k-points, bands at 3 k-points): 31 s on 16 vCPUs (Intel Xeon).", "HSE06 single point (9 atoms, 36 k-points): 14 s on 16 vCPUs (Intel Xeon).", "HSE06+SOC single point (9 atoms, 36 k-points): 64 s on 16 vCPUs (Intel Xeon).", "Together these used 29 vCPU-minutes."]}}